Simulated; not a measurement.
{"formula": "NiF2", "space_group": "P4_2/mnm", "property": "relaxed structure and ground state", "method": {"name": "OFR2", "program": "VASP 6.6.1", "in_general": "The crystal is relaxed with density functional theory in VASP, a plane-wave PAW code, using OFR2, a meta-GGA functional that takes the density's Laplacian in place of the orbitals' kinetic energy, with spin. DFT starts from a learned potential's guess (PET-MAD or PET-OMat) where that lies near the starting structure, and from the starting structure too where the guess goes far. A few collinear magnetic orders are tried wherever a moment survives, and the relaxation keeps the starting symmetry unless such an order lowers it. All this is at 0 K, for perfectly ordered crystals, without zero-point energy, spin–orbit coupling, a Hubbard U or long-range dispersion forces. VASP gives the energies, forces and stresses, and our own optimiser moves the atoms and the cell, with the stress corrected for the finite cutoff. In our tests 14 of 17 magnets with up to four atoms gave a result, for 4 to 38 core-hours each, and most larger ones hadn't after three hours on 16 CPUs. Its stress missed its energy's slope by enough to move the volumes of elemental H, Mn and Fe by 4 to 5%, and its forces on Zr were noisy by up to 0.08 eV/Å. Two elements that it doesn't take here converged in it to energies that seem too low by over 0.1 eV per atom, and a compound could do the same.", "caveats": ["In our tests this functional took one or more elements, which it isn't run on, to energies that seem too low by over 0.1 eV per atom. A compound could do the same."]}, "caution": "Some of these results are doubtful; see the notes after them.", "values": {"volume_Å3_per_atom": 10.92, "density_g_per_cm3": 4.9, "formation_energy_eV_per_atom": -1.846, "band_gap_eV": 2.14, "least_direct_gap_eV": 2.18, "magnetic_order": "antiferromagnetic", "net_spin_moment_μB_per_formula_unit": 0.0, "largest_atomic_spin_moment_μB": 1.64}, "structure": {"cell": {"a": 4.628, "c": 3.058}, "sites": [["Ni", "2a", 0, 0, 0], ["F", "4f", 0.3031, 0.3031, 0]], "relaxed_in": "OFR2", "starting_structure": "a measured one from the Crystallography Open Database", "before_relaxation": {"space_group": "P4_2/mnm", "cell": {"a": 4.65, "c": 3.084}, "sites": [["Ni", "2a", 0, 0, 0], ["F", "4f", 0.3036, 0.3036, 0]]}}, "measured": ["Measured at an unlisted temperature: a = 4.650 Å and c = 3.084 Å (Costa et al., Acta Crystallographica B, 1993; COD 2100985). The relaxed volume is 1.8% smaller. In the measured cell, the relaxed fractional coordinates put every atom within 0.01 Å of its measured place."], "notes_on_the_results": {"notes": ["Relaxed NiF₂: space group P4_2/mnm, 6 atoms in the primitive cell, 10.92 Å³ per atom, 4.90 g/cm³", "Neighbours: Ni has 6 F (2 at 1.98 and 4 at 2.00 Å) [NiF₆ octahedron, angles 80 to 100°]. F has 3 Ni (1 at 1.98 and 2 at 2.00 Å). The shortest Ni–Ni distance is 3.06 Å.", "Formation energy: −1.846 eV per atom, from ferromagnetic fcc Ni (space group Fm-3m) and F₂ molecules.", "Magnetism: antiferromagnetic, with no net moment. Spins are parallel out to 3.06 Å, and opposed in all of the Ni–Ni pairs at 3.61 Å and in none at 4.63 Å. The spins form alternating (100) layers, 2.3 Å apart. The moments within atomic spheres, whose radii are about 0.4 of each atom's shortest bond and so grow with it, are Ni ±1.64, F ±0.04 μB.", "This is the lowest state found from ten collinear starts. On the structure relaxed from parallel spins, rougher runs with fewer k-points give the states these energies in meV per Ni, by the share of Ni–Ni pairs that are opposed: half at 3.08 Å, 3/4 at 3.61 Å and 1/4 at 4.62 Å, −52; this order (none at 3.08 Å, all at 3.61 Å and none at 4.62 Å), −50; all at 3.08 Å, half at 3.61 Å and all at 4.62 Å, −44; all at 3.08 Å, half at 3.61 Å and half at 4.62 Å, −44; parallel, 0. With each relaxed and with the full k-points, this state lies 51 meV per Ni below parallel spins. The order that is lowest in the list was relaxed too, and ended clearly higher. The list leaves out further states, from −43 up.", "By our own fit to the orders' energies, the couplings compete. So a non-collinear order, which this search leaves out, is likely to be lower.", "Band gap (OFR2): 2.14 eV, indirect, from Γ to M. The least direct gap is 2.18 eV, at M."]}, "run_times": {"this_calculation": ["VASP, OFR2 single point, 14 runs: from 34 s (6 atoms, 72 k-points, light settings) to 7.6 min (24 atoms, 18 k-points, spin-polarised, light settings) on 4 vCPUs, summing to 33 min.", "VASP, OFR2 single point (24 atoms, 24 k-points, spin-polarised, light settings): 5.6 min on 16 vCPUs (AMD EPYC).", "The learned potential PET-OMat, finite-difference Hessian to precondition DFT's relaxation, 4 runs: from 7 s (12 atoms) to 9 s (24 atoms) on 4 vCPUs (Intel Xeon), summing to 32 s.", "VASP, OFR2 relaxation (6 atoms, 72 k-points, spin-polarised, 3 steps): 5.9 min on 4 vCPUs (AMD EPYC).", "VASP, OFR2 relaxation, 3 runs (spin-polarised, 3 steps): from 74 s (6 atoms, 72 k-points) to 10 min (24 atoms, 24 k-points) on 16 vCPUs, summing to 17 min.", "VASP, OFR2 single point with band energies (6 atoms, 300 k-points, bands at 191 k-points, spin-polarised): 1.9 min on 16 vCPUs (Intel Xeon).", "Together these used 9.0 vCPU-hours."]}}